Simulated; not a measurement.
{"formula": "AgTaS2", "space_group": "P6_3/mmc", "property": "orbital make-up of the electronic states", "method": {"name": "r²SCAN, with Löwdin's projections of the states", "program": "our DFT code", "known_error": "In our tests on 61 crystals, our DFT code and VASP agreed within 0.05 eV on a centre and 1 point on a share nine times in ten, but another choice of orbitals often changes a share by 10 to 60% of itself, and typically moves a centre by 0.1 eV, or by 0.3 for an early metal's d and 0.7 for a metal's p."}, "notes": ["Our DFT code projects the states on free atoms' orbitals, made orthogonal by Löwdin's method, and our own script averages over energy, so counts and shares are approximate.", "A shell's centre is the mean energy of the middle 80% of its filled states, over all its element's atoms, and its marks are the means around their 10% and 90% points. Its count includes its share of the bonds, so a formally empty shell has one too.", "Energies are from the Fermi level, and states are counted down to −12 eV, or −17 for Ta 5d and S 3p. A shell may have gaps between its marks, so its centre is a mean and needn't be a level. Weight in a distant band can pull a mark far out, and the centre too.", "Densities of states are of both spins, and are converged to about 5%, except beside narrow peaks and in dips. Those at the Fermi level are averaged over about 0.1 eV, so beside a steep edge they take in its tail.", "The rest of the states lies in shells that aren't named, such as most elements' outer s, or in no orbital, as between the atoms. Most metals' empty p shells aren't projected on, so their neighbours' counts and shares take in part of that weight.", "These states are calculated without spin–orbit coupling, which would split Ta 5d.", "The remaining notes are on the crystal's structure and ground state.", "r²SCAN puts Cu's and Ag's filled d levels too high, so such a compound's gap is typically 0.6 to 1.1 eV too narrow, and can close."], "structure": {"cell": {"a": 3.325, "c": 15.797}, "sites": [["Ag", "2a", 0, 0, 0], ["Ta", "2c", "1/3", "2/3", 0.25], ["S", "4e", 0, 0, 0.152]], "relaxed_in": "r²SCAN", "starting_structure": "a calculated one, made by putting other elements into a structure from the Materials Project or the Crystallography Open Database and relaxing it with the learned potential PET-OMat"}, "values": {"filled_shells": {"Ag 4d": {"electrons_per_atom": 9.8, "centre_eV": -4.96, "lower_mark_eV": -6.2, "upper_mark_eV": -3.7}, "Ta 5d": {"electrons_per_atom": 4.0, "centre_eV": null, "lower_mark_eV": null, "upper_mark_eV": -0.6}, "S 3p": {"electrons_per_atom": 4.5, "centre_eV": -4.6, "lower_mark_eV": -7.0, "upper_mark_eV": -2.6}}, "states_at_the_fermi_level_per_eV_per_atom": 0.14, "mean_states_per_eV_per_atom_in_ranges_from_the_fermi_level": {"−1.5 to 0 eV": 0.32, "−0.3 to 0 eV": 0.13, "0 to 0.3 eV": 0.14, "0 to 1.5 eV": 0.25}, "shares_at_the_fermi_level_percent": {"Ta 5d": 58, "S 3p": 13, "Ag 4d": 3, "the rest": 26}, "states_at_the_fermi_level_per_eV_per_atom_of_its_element": {"Ag 4d": 0.014, "Ta 5d": 0.32, "S 3p": 0.037}}, "ground_state": {"method": "r²SCAN", "program": "our DFT code", "energy_above_hull_meV_per_atom": 18, "magnetic_order": "none"}, "notes_on_the_results": {"notes": ["Part of Ta 5d lies far down, among the s bands, which pull its lower mark down to −10.1 eV, and can pull its centre too, which comes out at −3.48 eV, so neither is given as a value.", "Within 1.5 eV of the Fermi level the density of states, per eV and atom and averaged over about 0.1 eV, is highest (0.58) at −0.80 eV. It stays above half of that from −1.28 to −0.53 eV. Within 1.5 eV of the Fermi level it is lowest (0.055) at the lower end of that range."]}, "run_times": {"this_property": ["Our DFT code, r²SCAN single point with density of states (8 atoms, 432 k-points, 2,645-point k-mesh for the density of states): 11 s on 16 vCPUs (AMD EPYC)."]}}